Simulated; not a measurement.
{"formula": "BiMoO4", "space_group": "Pnc2", "property": "magnetic ordering temperature, exchange couplings and magnons", "method": {"name": "r²SCAN+U (U = 2.7 eV on Mo) fit to collinear orders' energies, with a classical Monte Carlo", "program": "The DFT code and UppASD 6.0.2", "known_error": "On oxides and fluorides with a U it was mostly too low, and came within a quarter of the measured ordering temperature for 7 of 9 in our first test but only 1 of 11 in a second, where it gave 0.1 to 2 times the measured one, and it was far too high for a ferromagnetic iodide."}, "notes": ["These values belong to the calculated collinear order, which may well not be the real one, and another order would have others.", "The couplings are from the energies of collinear orders, with the relaxed crystal held. 21 runs were made, in cells of up to 24 atoms. The k-meshes have 54 to 108 points. The order's distortion, which is averaged out of the structure, is left out of these runs too. It lowers the calculated order, so the model can understate that order's stability and its ordering temperature.", "The Curie–Weiss temperature is much rougher than an ordering temperature, and can have the wrong sign where couplings compete.", "A coupling's neighbours are the number of such pairs that an atom of its first site has, on average.", "With the same couplings, quantum spins S would have mean-field and Curie–Weiss temperatures (S + 1)/S times as large as these classical ones.", "With a U the couplings and magnons may still be too strong. Classical spins order too low, which can hide that in the temperature.", "The values leave out spin–orbit coupling.", "The remaining notes are on the crystal's structure and ground state.", "The gap in r²SCAN+U may be too narrow, but a U on Mo or W can also open a gap in a crystal that is really a metal.", "r²SCAN+U can choose the wrong magnetic order, or give one to a crystal that really has none.", "A U can give moments to a compound with one d electron that really has none, as it does the metal SrVO₃, and VO₂, whose ions really pair."], "caution": "Some of these results are doubtful; see the notes after them.", "structure": {"cell": {"a": 5.202, "b": 5.437, "c": 5.565}, "sites": [["Bi", "2a", 0, 0, 0], ["Mo", "2b", 0.5, 0, 0.442], ["O", "4c", 0.2126, 0.1602, 0.3287], ["O", "4c", 0.3231, 0.7165, 0.1565]], "relaxed_in": "r²SCAN+U (U = 2.7 eV on Mo)", "starting_structure": "a calculated one from the Alexandria database"}, "values": {"neel_temperature_K": 21, "mean_field_temperature_K": 30, "curie_weiss_temperature_K": 5.6, "model_keeps_the_order": null, "magnon_bandwidth_meV": null, "mean_spins_with_what_they_induce_μB": {"Mo": 1.0}, "chief_couplings": [{"pair": "Mo–Mo", "distance_Å": 3.89, "neighbours": 4, "spins": "half opposed", "J_meV": -0.23}, {"pair": "Mo–Mo", "distance_Å": 5.2, "neighbours": 2, "spins": "parallel", "J_meV": 0.88}, {"pair": "Mo–Mo", "distance_Å": 5.57, "neighbours": 2, "spins": "parallel", "J_meV": 0.6}, {"pair": "Mo–Mo", "distance_Å": 6.5, "neighbours": 4, "spins": "half opposed", "J_meV": 0.51}, {"pair": "Mo–Mo", "distance_Å": 7.52, "neighbours": 2, "spins": "opposed", "J_meV": -2.07}, {"pair": "Mo–Mo", "distance_Å": 7.62, "neighbours": 4, "spins": "parallel", "J_meV": 0.28}, {"pair": "Mo–Mo", "distance_Å": 7.78, "neighbours": 4, "spins": "opposed", "J_meV": 0.09}]}, "ground_state": {"method": "r²SCAN+U", "program": "dft", "energy_above_hull_meV_per_atom": 75, "magnetic_order": "antiferromagnetic"}, "notes_on_the_results": {"notes": ["They are fitted to E = −Σ J e·e over pairs of unit vectors, so a positive J favours parallel spins. There are 8 couplings, out to 7.8 Å, which take in those of longer bonds. Of the couplings, 1 is too small to tell from none, and taken as none. The fit has no separate term for 2 bonds within that reach. The fit misses the energies by 0.13 meV per spin, where those energies span 6.8 meV per spin. With only 7 of the couplings it misses by 0.20, so the others may be standing in for something else, and the results are rough.", "All of one atom's couplings add up to: Mo +7.82 meV. In such a sum each counts as positive where it favours this order. In the model, parallel spins lie 3.2 meV per spin above this order, with the structure held.", "Cooled in UppASD, the model ends in a spiral or canted state, 0.02 meV per spin below this order. That gain is 0.5% of the cooled state's energy. In that state the Mo–Mo pairs at 6.50 Å that are opposed in this order have a mean cosine of +0.09, and the Mo–Mo pairs at 6.50 Å that are parallel in this order have a mean cosine of +0.09. The gain is under twice what the fit misses its own energies by, so it doesn't show which state is really lower.", "In a classical Monte Carlo (UppASD) the cooled state orders at 21 K, against 30 K in mean field. That state isn't the collinear order that was calculated, but is nearly level with it and has no net moment either, so its temperatures are taken for the crystal's.", "The remaining notes are on the crystal's structure and ground state.", "In its magnetic order, a distortion strains the crystal by up to 0.2% and shifts atoms by up to 0.01 Å, which is averaged out in the structure that is given."]}, "run_times": {"this_property": ["r²SCAN+U single point, 16 runs (24 atoms, spin-polarised): from 12 s to 33 s (both of those: 64 k-points) on 16 vCPUs (AMD EPYC), summing to 5.6 min.", "r²SCAN+U single point, 5 runs (spin-polarised): from 27 s (12 atoms, 108 k-points) to 54 s (24 atoms, 54 k-points) on 4 vCPUs (AMD EPYC), summing to 3.6 min.", "UppASD, classical Heisenberg Monte Carlo temperature scan with the model's ground state (4 spins and 44 couplings per cell, supercells of some thousands of spins): 2.2 min on 16 vCPUs (AMD EPYC).", "Together these used 2.3 vCPU-hours."]}}